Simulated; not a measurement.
{"formula": "ZnSe", "space_group": "P6_3mc", "property": "barrier to an atom's migration", "of": {"atom": "Se", "mechanism": "interstitial", "path": "the easiest"}, "method": {"name": "HSE06 in a supercell, on paths from nudged elastic bands in the learned potential PET-MAD", "program": "The DFT code, with UPET 0.3.1 and ASE 3.30 for the paths", "known_error": "In our tests on 21 barriers of charged defects in insulators, nearly all of them vacancies, HSE06 missed the measured one by 0.16 eV on average and was too low in 17, where r²SCAN missed by 0.13 eV; none of those defects was neutral."}, "notes": ["The barrier is the least energy, above the lowest form of one isolated interstitial, at which the hops that were found join into an endless path. The energy to make the interstitial, its binding to other defects, and zero-point motion are left out.", "The supercell has 48 atoms and repeats every 10.4 Å, with the crystal's lattice held. The supercell is neutral, but its interstitial may pass charge to the crystal's bands, and a real one may be charged. The lattice is r²SCAN's, and HSE06's own could give another barrier.", "The potential's own figures, the hops' lengths and the size corrections come from structures that the learned potential PET-MAD relaxed and DFT didn't. The potential was trained on r²SCAN.", "Each energy has its own size correction, for the strain between the defect and its periodic copies, which the potential finds in a cell of 192 atoms.", "HSE06 samples the supercell's whole zone with one special k-point.", "For such a defect a potential can be much farther from DFT than for a simple ion in a salt.", "The search follows a limited number of forms and hops, and can miss a lower path.", "Fixed settings of the search for hops, unless a run says otherwise: BFGS relaxes the defect's forms to 0.015 eV/Å or for 150 steps, whichever comes first. Each hop is first relaxed halfway along, in up to 5 of the roomiest ways past the atoms in between. Only hops that may bear on a barrier, and a few more, get a band, by one of those ways. Another way gets one only if its middle lies below that band's top, so a lower way can be missed. A band starts with 5 to 9 images between its ends, and has springs of 1 eV/Å² and the improved tangent. FIRE moves it to 0.3 eV/Å or for 25 steps, and then, with its top image climbing and looser limits for the others, to 0.04 eV/Å or for 80 steps. A band that passes a resting place is split there. A top image that hasn't settled is then moved on its own, by BFGS. A hop is given up if its ends relax to other places, if over 0.12 eV/Å is left on its top image, or if an atom jumps over 2.2 Å between images. In a larger cell BFGS relaxes each form and saddle to 0.01 eV/Å or for 110 steps, with a saddle kept from moving along its band. Any band still running 120 minutes into the search is stopped, and so is any relaxation at 180 minutes.", "Fixed settings of DFT's correction of a hop: it takes up to 10 quasi-Newton steps, which start from the potential's force constants and move no atom over 0.2 Å. They end once the next is predicted to change the energy by under 0.02 eV, or 0.06 after the last that is allowed, and that change is added. A saddle whose first forces reach 0.15 eV/Å (rms) is also tested by a step off it, if any step is left. HSE06 takes its own such steps after the semilocal functional's, from that one's geometry and force constants wherever it has settled the cell.", "The remaining notes are on the crystal's structure and ground state.", "The gap in r²SCAN is typically 20 to 30% too narrow, by our tests."], "values": {"barrier_eV": 0.37, "path_crosses_the_crystal": "in all three directions", "hops_calculated_in_DFT": [{"between": "form B and form C", "atoms_move_by_Å": [1.19, 1.15], "saddle_above_the_lowest_form_eV": 0.37}, {"between": "form B and form C", "atoms_move_by_Å": [1.26, 1.03], "saddle_above_the_lowest_form_eV": 0.37}], "energy_above_the_lowest_form_eV": {"form A": 0.0, "form C": 0.26}, "neighbours_of_the_atom_that_moves_farthest": {"at_the_limiting_saddle": "3 Zn at 2.40 to 2.53 Å and 1 Se at 2.46 Å", "nearest_other_atom_there": "Zn at 3.51 Å", "nearest_Zn_there_had_they_not_moved": "2.25 to 2.43 Å"}, "size_correction_in_the_barrier_eV": -0.01, "by_the_learned_potential_alone": {"barrier_eV": 0.47, "energies_along_the_limiting_hop_without_size_correction_eV": [0.22, 0.27, 0.35, 0.45, 0.47, 0.38, 0.21], "limiting_hop_bows_by_Å": 0.4}}, "structure": {"cell": {"a": 4, "c": 6.57}, "sites": [["Zn", "2b", "1/3", "2/3", 0], ["Se", "2b", "1/3", "2/3", 0.374]], "relaxed_in": "r²SCAN", "starting_structure": "a measured one from the Crystallography Open Database"}, "ground_state": {"method": "r²SCAN", "program": "dft", "energy_above_hull_meV_per_atom": 0, "magnetic_order": "none"}, "notes_on_the_results": {"notes": ["As the potential relaxes it, without DFT, the interstitial can rest in several forms. Form A is a pair of Se atoms 2.40 Å apart, in place of one on a site of Se. Form B, which is 0.22 eV higher, is a pair of Se atoms 2.32 Å apart, in place of one on a site of Se. Form C, which is 0.33 eV higher, is at (0.00, 0.50, 0.15), with 1 Zn at 2.28 Å and 2 Se at 2.46 to 2.68 Å.", "For comparison, r²SCAN by the DFT code puts the limiting saddle 0.32 eV above the same form of the interstitial, with the same correction for the cell's size, where HSE06 has 0.37. r²SCAN's forces were already small for the interstitial, which it left as the potential had relaxed it.", "The interstitial and the saddle were both started with a spin, and ended with none.", "On the interstitial as the potential had relaxed it, HSE06 found forces of 0.06 eV/Å (rms), and took 1 step, which moved atoms by up to 0.07 Å. On the saddle as r²SCAN had relaxed it, HSE06 found forces of 0.04 eV/Å (rms), for which the change from relaxing, under 0.02 eV, was only estimated.", "Of 17 candidate hops, the potential has a finished band for 6. With no correction for the cell's size, it has the limiting hop's top at 0.47 eV. The lowest hops that this calculation left to the potential are one from form A to form A, of 1.89 Å along a, with its top at 0.20 eV; one from form B to form B, of 1.01 Å along a, at 0.26 eV; one from form A to form B, of 1.45 Å, at 0.31 eV.", "In the supercell the potential has 0.47 eV for the saddle that limits its own easiest path, and on the same structures, with no atom moved, a second potential, PET-OMat, has 0.36 eV."]}, "run_times": {"this_property": ["HSE06 single point, 8 runs: from 8 s (4 atoms, 75 k-points) to 2.1 min (49 atoms, 1 k-point, spin-polarised) on 16 vCPUs (AMD EPYC), summing to 13 min.", "r²SCAN single point, 6 runs: from 5 s (4 atoms, 75 k-points) to 47 s (49 atoms, 1 k-point, spin-polarised) on 4 vCPUs (AMD EPYC), summing to 3.7 min.", "The learned potential PET-MAD, relaxations and nudged elastic bands for an interstitial's hops, then single points of the smaller cell in PET-OMat (49 atoms, at least 6 paths, minima and saddles relaxed again with 193 atoms): 2.8 min on 16 vCPUs (AMD EPYC).", "The learned potential PET-MAD, finite-difference Hessian to precondition DFT's steps, 4 runs (49 atoms): 26 to 37 s each on 4 vCPUs, summing to 1.9 min.", "Together these used 4.7 vCPU-hours."]}}